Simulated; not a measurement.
{"material": "amorphous SiO₂/largely crystalline HfO₂ with an oxide layer of 75% V and 25% Sc", "family": "dipole layers between amorphous silica and largely crystalline hafnia", "design": {"dopant": "V", "codopant": "Sc", "share": 25}, "added_cations_1e14_per_cm2": {"Sc": 1.81, "V": 5.44}, "method": "Learned potentials made this structure. NEP89 quenched the two films, and PET-MAD relaxed them, and then, with every mass set to 25 u, melted the middle of the stack at 5000 K, held it at 3200 K for 4.5 ps, cooled it to 1400 K in 9 ps and then to 100 K, and relaxed it. r²SCAN at 500 eV (PAW, Γ point, dipole correction) then relaxed it for up to 12 steps, towards 0.12 eV/Å. Atoms tagged 0 stayed where the potentials put them, and those tagged 2 moved as one body. The undoped stacks' and crystalline oxides' values were calculated beforehand in the DFT code, with the same PAW files. A threshold shift is the vacuum step of a blank, which is the same stack with a layer of HfO₂, less this stack's.", "check_against_measurements": "This method missed its check: for six elements, differences between mean shifts were 0.32 V off, where 0.25 was allowed and predicting no change gives 0.44. That supports a large change's direction, and not its size. The other quantities are unchecked. Measured with Sc alone, in other stacks: −0.05 V for a whole film of its oxide, with fixed charge taken out (Adachi et al., ECS Transactions 11(4), 157, 2007). No measured shift was compared for V.", "limits": "There is no silicon channel, gate metal or fixed charge, and the layer was put at the interface by hand. The potentials have no explicit long-range electrostatics. PET-MAD's energies favour large dipoles more than r²SCAN's do, so it probably exaggerates differences between layers. The slab's free faces can set its gap. The melt's height is fixed by an assumed volume for each oxide, which the added thickness mostly repeats.", "note": "This is one small glass. Its step scatters from glass to glass by 0.6 to 1.2 V, depending on the layer, so only the mean of many is a prediction. A state's shares are as the DFT code divides it among the atoms, and another division would give other shares.", "zero_of_the_shifts": "The blank only adds HfO₂ to HfO₂, which should shift nothing, yet its vacuum step lies 0.26 ± 0.05 V from that of the stack with no layer, for an unknown cause. So the zero of these shifts is unsure by about that much, and those from the blank were mostly more negative than the measured ones. This layer's mean shift is negative from the blank and positive from the stack with no layer, so the calculation doesn't show which way it moves a threshold.", "threshold_shift_of_all_cells_V": {"mean": -0.127, "standard_error": 0.072, "cells": 121, "mean_from_the_stack_with_no_layer": 0.141}, "r2SCAN": {"vacuum_step_hafnia_less_silica_eV": -1.119, "slab_gap_eV": 2.383, "highest_filled_state_shares": {"O": 0.94, "Si": 0.0, "Hf": 0.03, "V": 0.01, "Sc": 0.01}, "lowest_empty_state_shares": {"O": 0.26, "Si": 0.01, "Hf": 0.01, "V": 0.72, "Sc": 0.01}, "threshold_shift_V": 0.15, "largest_force_left_eV_per_angstrom": 1.092, "dopants": {"Sc": {"effective_coordination_number": 5.27, "oxygen_bond_angstrom": 2.115, "share_of_its_oxygens_on_Si": 0.1, "share_of_its_oxygens_on_Hf": 0.4}, "V": {"effective_coordination_number": 3.74, "oxygen_bond_angstrom": 1.713, "share_of_its_oxygens_on_Si": 0.18, "share_of_its_oxygens_on_Hf": 0.41}}, "Si_O_Si_bridges": 45, "oxygens_on_one_Si": 6, "O_O_bonds": 0}, "structure_from_the_learned_potentials": {"cell_angstrom": [10.5, 10.5, 30.0], "elements": "O O O Si O O Si O O Si Si Si O O Si Si O Si O Si O Si Si Si O O Si O Si O O O Si Si O O Si O O Si O O Si O O O O O O O O O O Si O Si Si O O Si O O O O O O O O Si O O O O Hf Hf O O O O O O O O Hf Hf O O Hf O O O Hf O O O O Hf Hf O O O O Hf O Hf O O O Hf O Hf Hf O O O O O Hf Hf Hf O O O Hf Hf O O Hf O Hf O O O Hf O Hf O O O O Hf O Hf O V O V O O V O O O V O O O O O V V O Sc O O O O O Sc O", "tags": "01101111001111000100001000001101110101111011110100001100111001111000101021211221222121121211111111222211122221221211122112212211122222112112221111111111111111111111111111", "positions_angstrom": [[9.99, 1.163, 5.599], [6.653, 1.502, 10.688], [4.342, 6.406, 13.867], [6.334, 0.602, 7.389], [10.083, 8.21, 9.555], [7.563, 5.306, 12.659], [8.253, 3.931, 12.122], [0.338, 9.207, 11.661], [8.33, 4.993, 8.091], [7.31, 4.896, 9.355], [0.06, 1.677, 9.459], [4.243, 8.679, 10.092], [8.262, 9.72, 10.865], [0.655, 2.754, 10.458], [10.016, 8.405, 7.979], [2.273, 7.023, 7.209], [2.165, 5.665, 6.311], [7.381, 6.685, 11.816], [5.89, 4.426, 8.675], [10.462, 2.546, 6.388], [2.137, 4.033, 8.38], [7.879, 7.685, 6.165], [3.638, 3.485, 11.738], [8.198, 4.75, 6.474], [9.816, 9.944, 7.478], [5.176, 10.099, 6.837], [4.969, 8.501, 7.059], [7.59, 0.715, 6.37], [7.232, 1.313, 13.758], [7.039, 6.273, 10.245], [8.616, 7.689, 7.603], [4.165, 2.011, 11.314], [0.771, 3.945, 11.506], [9.474, 8.646, 10.992], [2.608, 6.528, 8.734], [7.941, 3.906, 10.503], [9.007, 10.452, 6.154], [2.12, 3.566, 12.378], [3.619, 4.528, 10.48], [7.76, 0.526, 10.059], [2.252, 0.202, 12.172], [3.49, 7.952, 6.614], [4.673, 7.688, 12.861], [8.833, 7.423, 11.81], [9.038, 1.428, 9.838], [3.309, 4.066, 15.147], [8.546, 9.016, 5.402], [9.888, 4.068, 12.322], [6.987, 0.029, 8.754], [0.841, 7.789, 7.258], [8.214, 6.169, 5.632], [1.482, 3.083, 6.027], [4.231, 7.54, 11.275], [5.361, 0.908, 11.449], [6.249, 7.796, 6.321], [5.566, 3.624, 7.276], [2.401, 5.132, 9.558], [6.31, 7.617, 12.631], [0.978, 0.38, 9.709], [2.477, 4.132, 6.795], [10.492, 2.224, 7.971], [7.669, 2.723, 13.008], [4.945, 10.016, 10.717], [2.656, 9.08, 10.015], [4.731, 3.94, 12.878], [5.664, 2.043, 7.589], [4.088, 3.887, 6.648], [4.992, 8.235, 8.648], [1.576, 9.937, 10.881], [6.736, 4.058, 6.228], [1.141, 5.26, 10.596], [9.41, 3.754, 6.044], [3.72, 0.369, 22.584], [1.131, 0.289, 20.343], [2.308, 5.626, 23.069], [3.436, 3.782, 19.701], [6.885, 9.209, 20.984], [8.928, 2.127, 24.549], [8.93, 9.123, 24.55], [7.56, 7.708, 18.891], [1.193, 0.376, 22.784], [6.444, 3.878, 22.784], [0.871, 9.127, 24.596], [1.006, 7.218, 20.447], [10.224, 0.376, 24.176], [5.028, 9.349, 16.597], [2.321, 7.522, 18.96], [2.309, 9.126, 23.07], [1.106, 6.378, 15.657], [8.929, 5.628, 24.551], [10.259, 8.755, 16.879], [1.222, 3.752, 19.72], [4.784, 7.67, 19.14], [9.887, 2.932, 19.126], [7.621, 5.826, 20.843], [2.503, 8.719, 16.46], [6.297, 7.335, 20.445], [8.811, 5.965, 19.185], [8.972, 7.37, 22.592], [3.679, 9.124, 24.542], [8.972, 0.371, 22.593], [0.87, 2.127, 24.597], [6.186, 0.369, 16.834], [1.665, 9.044, 21.055], [3.749, 9.066, 18.09], [6.445, 0.378, 22.784], [3.719, 3.873, 22.586], [1.191, 3.876, 22.781], [4.972, 7.376, 24.171], [1.903, 2.448, 18.078], [7.56, 9.127, 23.077], [2.307, 2.127, 23.069], [9.972, 10.448, 19.444], [6.118, 2.126, 24.598], [5.085, 5.602, 20.586], [6.008, 0.622, 12.9], [1.762, 5.076, 18.123], [4.972, 0.375, 24.17], [10.224, 3.875, 24.175], [3.695, 1.866, 18.786], [4.609, 1.706, 20.698], [1.194, 7.375, 22.783], [6.445, 7.378, 22.786], [5.313, 3.582, 20.853], [4.972, 3.876, 24.17], [6.119, 5.626, 24.598], [1.693, 2.134, 20.893], [8.823, 9.226, 18.321], [5.126, 0.101, 18.798], [7.559, 2.127, 23.076], [3.677, 2.124, 24.54], [3.679, 5.627, 24.541], [0.872, 5.625, 24.596], [10.224, 7.375, 24.175], [7.787, 2.846, 17.329], [3.571, 5.89, 19.23], [3.721, 7.372, 22.585], [7.066, 2.325, 20.974], [10.414, 5.331, 20.206], [8.969, 3.874, 22.593], [7.559, 5.627, 23.078], [6.118, 9.128, 24.597], [6.304, 0.572, 20.414], [0.614, 8.826, 14.462], [2.75, 10.449, 13.849], [9.949, 7.673, 19.289], [8.89, 1.93, 18.119], [7.933, 9.769, 16.552], [9.657, 5.366, 17.364], [1.032, 8.129, 15.896], [5.628, 3.124, 18.728], [6.583, 1.448, 15.231], [1.508, 0.598, 15.016], [5.994, 4.284, 17.414], [8.591, 0.437, 13.888], [9.801, 1.178, 16.919], [2.591, 0.036, 18.993], [0.765, 3.632, 15.922], [4.178, 1.679, 16.862], [4.618, 4.733, 14.431], [0.691, 5.063, 16.738], [7.128, 5.258, 18.08], [2.402, 2.233, 15.989], [3.724, 1.175, 14.137], [5.924, 4.382, 15.54], [4.585, 5.224, 17.574], [2.258, 5.652, 20.877], [7.612, 0.592, 18.721], [9.691, 10.348, 15.335], [3.852, 8.95, 13.536]]}, "structure_after_r2SCAN": {"cell_angstrom": [10.5, 10.5, 30.0], "elements": "O O O Si O O Si O O Si Si Si O O Si Si O Si O Si O Si Si Si O O Si O Si O O O Si Si O O Si O O Si O O Si O O O O O O O O O O Si O Si Si O O Si O O O O O O O O Si O O O O Hf Hf O O O O O O O O Hf Hf O O Hf O O O Hf O O O O Hf Hf O O O O Hf O Hf O O O Hf O Hf Hf O O O O O Hf Hf Hf O O O Hf Hf O O Hf O Hf O O O Hf O Hf O O O O Hf O Hf O V O V O O V O O O V O O O O O V V O Sc O O O O O Sc O", "tags": "01101111001111000100001000001101110101111011110100001100111001111000101021211221222121121211111111222211122221221211122112212211122222112112221111111111111111111111111111", "positions_angstrom": [[9.99, 1.163, 5.599], [6.687, 1.515, 10.657], [4.498, 6.393, 13.768], [6.334, 0.602, 7.389], [10.115, 8.197, 9.544], [7.631, 5.361, 12.623], [8.343, 4.001, 12.079], [0.342, 9.326, 11.582], [8.33, 4.993, 8.091], [7.31, 4.896, 9.355], [0.099, 1.687, 9.456], [4.281, 8.673, 10.083], [8.236, 9.677, 10.827], [0.661, 2.757, 10.48], [10.016, 8.405, 7.979], [2.273, 7.023, 7.209], [2.165, 5.665, 6.311], [7.463, 6.726, 11.766], [5.89, 4.426, 8.675], [10.462, 2.546, 6.388], [2.137, 4.033, 8.38], [7.879, 7.685, 6.165], [3.706, 3.461, 11.636], [8.198, 4.75, 6.474], [9.816, 9.944, 7.478], [5.176, 10.099, 6.837], [4.969, 8.501, 7.059], [7.59, 0.715, 6.37], [7.412, 1.37, 13.636], [7.083, 6.292, 10.216], [8.616, 7.689, 7.603], [4.204, 1.967, 11.28], [0.841, 3.953, 11.515], [9.501, 8.676, 10.96], [2.608, 6.528, 8.734], [8.01, 3.932, 10.473], [9.007, 10.452, 6.154], [2.22, 3.554, 12.337], [3.666, 4.501, 10.39], [7.781, 0.515, 10.047], [2.357, 0.206, 12.049], [3.49, 7.952, 6.614], [4.782, 7.673, 12.761], [8.927, 7.434, 11.796], [9.094, 1.371, 9.855], [3.717, 3.975, 15.021], [8.546, 9.016, 5.402], [9.966, 4.132, 12.331], [6.987, 0.029, 8.754], [0.841, 7.789, 7.258], [8.214, 6.169, 5.632], [1.482, 3.083, 6.027], [4.305, 7.482, 11.2], [5.424, 0.894, 11.446], [6.249, 7.796, 6.321], [5.566, 3.624, 7.276], [2.423, 5.132, 9.54], [6.409, 7.686, 12.55], [1.082, 0.421, 9.615], [2.477, 4.132, 6.795], [10.492, 2.224, 7.971], [7.731, 2.798, 12.913], [4.995, 9.99, 10.74], [2.694, 9.051, 9.98], [4.894, 3.977, 12.646], [5.664, 2.043, 7.589], [4.088, 3.887, 6.648], [4.992, 8.235, 8.648], [1.623, 9.96, 10.791], [6.736, 4.058, 6.228], [1.197, 5.264, 10.603], [9.41, 3.754, 6.044], [4.326, 0.405, 22.081], [1.402, 0.425, 20.01], [2.914, 5.662, 22.566], [3.997, 3.87, 19.258], [7.414, 9.213, 20.543], [9.535, 2.163, 24.046], [9.537, 9.159, 24.047], [7.964, 7.703, 18.422], [1.799, 0.412, 22.281], [7.05, 3.914, 22.281], [1.477, 9.163, 24.093], [1.399, 7.262, 19.99], [10.83, 0.412, 23.673], [5.401, 9.2, 16.357], [2.715, 7.552, 18.501], [2.915, 9.162, 22.566], [1.722, 6.417, 15.298], [9.536, 5.664, 24.048], [10.584, 8.656, 16.313], [1.783, 3.782, 19.404], [5.154, 7.764, 18.867], [10.736, 2.356, 19.29], [8.091, 5.799, 20.354], [2.816, 8.971, 16.098], [6.768, 7.371, 19.999], [9.253, 5.965, 18.667], [9.578, 7.406, 22.088], [4.285, 9.16, 24.039], [9.578, 0.408, 22.09], [1.476, 2.163, 24.094], [6.512, 0.258, 16.604], [1.974, 9.116, 20.585], [4.066, 9.124, 17.797], [7.051, 0.414, 22.28], [4.325, 3.909, 22.083], [1.797, 3.912, 22.278], [5.578, 7.412, 23.668], [2.362, 2.554, 17.712], [8.166, 9.163, 22.574], [2.913, 2.163, 22.566], [10.223, 10.312, 19.187], [6.724, 2.162, 24.094], [5.569, 5.657, 20.139], [6.129, 0.65, 12.885], [2.228, 5.078, 17.733], [5.578, 0.411, 23.666], [10.83, 3.912, 23.672], [4.075, 1.855, 18.496], [5.199, 1.853, 20.307], [1.8, 7.411, 22.28], [7.051, 7.414, 22.283], [5.942, 3.673, 20.327], [5.578, 3.912, 23.667], [6.725, 5.662, 24.095], [2.506, 2.128, 20.46], [9.249, 9.198, 17.849], [5.462, 0.065, 18.558], [8.165, 2.163, 22.573], [4.283, 2.16, 24.036], [4.285, 5.663, 24.038], [1.478, 5.661, 24.092], [10.83, 7.411, 23.672], [8.756, 2.974, 17.479], [4.029, 5.957, 18.815], [4.327, 7.408, 22.081], [7.683, 2.321, 20.447], [10.852, 5.304, 19.686], [9.575, 3.91, 22.09], [8.166, 5.663, 22.575], [6.725, 9.164, 24.094], [6.775, 0.576, 20.053], [1.223, 8.811, 13.962], [2.804, 10.351, 13.702], [10.379, 7.649, 18.773], [9.508, 1.703, 18.138], [8.233, 9.711, 16.131], [10.174, 5.351, 16.921], [1.498, 8.153, 15.464], [6.118, 3.177, 18.146], [6.939, 1.547, 15.158], [1.533, 0.618, 14.805], [6.354, 4.429, 16.938], [8.814, 0.568, 13.614], [10.183, 0.869, 16.805], [2.86, 0.106, 18.655], [1.178, 3.612, 15.52], [4.483, 1.446, 16.604], [4.91, 4.728, 14.208], [1.211, 5.054, 16.317], [7.587, 5.352, 17.502], [2.702, 2.123, 15.716], [3.781, 1.088, 14.072], [6.372, 4.353, 15.123], [4.999, 5.414, 17.097], [2.7, 5.708, 20.42], [7.947, 0.501, 18.314], [9.954, 10.369, 14.998], [3.977, 8.925, 13.41]]}, "run_times": ["melt and quench of 2 cells with the learned potential PET-MAD, 64 runs (170 atoms): 3,135 to 6,532 s each on 4 vCPUs (AMD EPYC).", "r²SCAN relaxation, 127 runs (170 atoms): 95 to 1,466 s each on 16 vCPUs (AMD EPYC, Intel Xeon).", "HSE06 single point, 4 runs (170 atoms): 606 to 835 s each on 16 vCPUs (AMD EPYC)."]}